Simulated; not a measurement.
{"formula": "Ru2TiSn", "space_group": "Fm-3m", "property": "point defect", "of": {"defect": "Sb on Sn's site"}, "method": {"name": "DD-RSH-CAM supercell at one k-point, with the atoms held where r²SCAN left them after a search in PBEsol, and corrected for its size", "program": "VASP 6.6.1, with our DFT code for the band gap and the permittivities, and pydefect 0.10.1 for the correction", "known_error": "Seventeen donors' levels were 0.19 eV from measured ones on average, but the six deeper than 0.1 eV were 0.4 off and the worst 1.7."}, "notes": ["Only the nearest neighbours are listed, so longer bonds may be left out.", "A shallow level's depth isn't the hybrid's own, since the model takes its mass and permittivity from the study in r²SCAN.", "The remaining notes are on the crystal's structure and ground state.", "In an intermetallic compound, boride, carbide or silicide of a transition metal, the gap in r²SCAN can be too wide as well as too narrow."], "caution": "Some of these results are doubtful; see the notes after them.", "values": {"host_band_gap_eV": 0.42, "stable_charges": [1, 0], "further_charges_may_be_stable": true, "transition_levels": [{"charges": "+1/0", "above_valence_band_eV": 0.42, "below_conduction_band_eV": 0.0, "kind": "shallow donor"}]}, "structure": {"cell": {"a": 6.252}, "sites": [["Ru", "8c", 0.25, 0.25, 0.25], ["Ti", "4a", 0, 0, 0], ["Sn", "4b", 0.5, 0.5, 0.5]], "relaxed_in": "r²SCAN", "starting_structure": "a calculated one from the Materials Cloud three-dimensional crystals database, as copied in the data set Massive Atomic Diversity"}, "ground_state": {"method": "r²SCAN", "program": "our DFT code", "energy_above_hull_meV_per_atom": 0, "magnetic_order": "none"}, "notes_on_the_results": {"notes": ["Those differ slightly, which adds to the error of any difference between the runs, and can by itself fail a check.", "Charges from +1 to −1 were calculated, in a supercell of 52 atoms whose images lie 9.9 Å apart. There, at one mean-value k-point, away from Γ, VASP relaxed ten defect structures with PBEsol, and then, with r²SCAN, the best at each charge that the defect held. A relaxation stops, often at its first step in the second functional, once it is predicted to gain under 4 meV more in the first or 8 meV in the second, and that gain is counted. One that runs out of steps may have up to 50 meV left. The size correction (after Kumagai and Oba) uses a static permittivity of 58, from our DFT code's perturbation theory with r²SCAN. That functional gives this crystal a direct gap of only 0.23 eV, so the permittivity is a rough one, from a coarse k-mesh that avoids the points of high symmetry.", "VASP then ran DD-RSH-CAM on two of the defect's structures and on the perfect cell, with the atoms held. Those are the states that were stable in r²SCAN or might become so, and the hybrid hasn't tested any other charge. The valence-band top is the perfect cell's highest level, moved by r²SCAN's step from its k-point to the true top, and the gap of 0.4 eV is DD-RSH-CAM's by our DFT code. These values leave out spin–orbit coupling, which hardly changes the ground state's gap. DD-RSH-CAM's share of exact exchange falls from 100% at short range to 3% at long range, which is the inverse of the crystal's electronic permittivity, and is half way between at 0.3 Å. Where a band edge is made of d levels whose shell isn't full, DD-RSH-CAM's gap can be far too wide: by 1 to 3 eV in the monoxides from MnO to NiO (Liu et al., 2020, J. Phys.: Condens. Matter 32, 015502). In our tests it is 0.7 eV too wide in TiO₂, whose shell is empty, and in LiCoO₂, whose cobalt has no moment, it is 6.5 eV where HSE06 gives 4.2.", "As the Fermi level rises through the gap, the defect's charge goes from +1 to 0. (+1/0) is shallow: no deeper state of its electron was found, and a hydrogen-like model with a calculated band mass of 0.69 free-electron masses binds it by under 0.01 eV. No negative state was found to be stable in the gap.", "Counting from the valence-band top, the study from r²SCAN's energies, in HSE06's gap of 0.7 eV, has (+1/0) shallow, under 0.01 eV from the conduction-band bottom by a hydrogen-like model.", "At a charge of +1, it has 8 Ru at 2.69 Å and 6 Ti at 3.14 Å, where Sn had 8 Ru at 2.71 Å and 6 Ti at 3.13 Å.", "In DD-RSH-CAM some of the charge is in a band at a charge of 0, so that state is left out.", "This method can miss carriers that trap themselves on low-spin Co in its oxides, so it may miss one on Ru here, and a shallow level may in truth be deep. At a charge of −1 the extra electrons spread widely from each of the search's usual starting structures that settled in PBEsol, whose conduction band lies too low. So four distorted starting structures were relaxed again at a k-point where that band lies 0.22 eV higher. None gave a settled structure with those electrons localised in the gap. A DX centre isn't ruled out.", "These further numbers aren't settled. A state at a charge of 0 isn't counted, since some of the charge is in a band. If it is counted, then by DD-RSH-CAM's own states, at +1 and 0, (+1/0) lies 0.01 eV below the conduction-band bottom. The energy of so spread an electron depends on the cell. At its one k-point, the perfect crystal's lowest empty level lies 0.15 eV above the conduction-band bottom, and the electron gains up to 0.07 eV by exchange with itself."]}, "run_times": {"this_property": ["Our DFT code, r²SCAN DFPT permittivity and Born charges with their ground state (4 atoms, 9×9×9 k-mesh, 22×22×22 k-mesh for the density and further k-points of its own for the field's response): 58 s on 4 vCPUs (AMD EPYC).", "Our DFT code, RPA@r²SCAN dielectric matrix at one q-point with its ground state (4 atoms, 2×2×2 k-mesh, 548 empty bands, 150 eV screening cutoff): 6 s on 4 vCPUs (AMD EPYC).", "Our DFT code, DD-RSH-CAM single point (4 atoms, 6×6×6 k-mesh): 15 s on 16 vCPUs (AMD EPYC).", "Our DFT code, DD-RSH-CAM's screened stand-in single point with band energies (4 atoms, 6×6×6 k-mesh, bands at 2 k-points): 28 s on 16 vCPUs (AMD EPYC).", "Our DFT code, r²SCAN single point (4 atoms, 5×5×5 k-mesh): 4 s on 4 vCPUs (Intel Xeon Platinum 8259CL).", "Our DFT code, HSE06 single point (4 atoms, 6×6×6 k-mesh): 9 s on 16 vCPUs (AMD EPYC).", "Our DFT code, HSE06 single point with band energies (4 atoms, 6×6×6 k-mesh, bands at 2 k-points): 22 s on 16 vCPUs (AMD EPYC).", "Our DFT code, r²SCAN single point with band energies (4 atoms, 7×7×7 k-mesh, bands at 4 k-points): 4 s on 4 vCPUs (AMD EPYC).", "Our DFT code, r²SCAN DFPT permittivity and Born charges with their ground state (4 atoms, 5×5×5 k-mesh): 42 s on 4 vCPUs (AMD EPYC).", "Our DFT code, r²SCAN DFPT Γ-point phonons with their ground state (4 atoms, 5×5×5 k-mesh): 69 s on 4 vCPUs (AMD EPYC).", "pydefect, finite-size charge corrections, 10 runs: 2 to 3 s each on 4 vCPUs (AMD EPYC), summing to 22 s.", "Its runs, timed or not, include those on the perfect crystal, and the semilocal search for the defect's structures."]}}